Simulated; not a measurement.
{"formula": "Cu2CdO4", "space_group": "I4_1/a", "property": "electric field gradients and quadrupole couplings", "method": {"name": "r²SCAN", "program": "dft", "known_error": "In our tests on 74 crystals, 83 quadrupole couplings of various elements lay typically 10% from the measured ones, and within 25% four times in five, though small ones can be far off."}, "notes": ["The gradients are for atoms at rest. Vzz is the tensor's principal value of largest size. A coupling is the size of eQVzz/h, for the isotope's tabulated quadrupole moment Q (Stone, IAEA, INDC(NDS)-0833, 2021).", "The remaining notes are on the crystal's structure and ground state.", "The gap of an oxide of Zn, Cd, In or tetravalent Sn in r²SCAN is often half the real one."], "structure": {"origin_choice": 2, "cell": {"a": 5.648, "c": 9.358}, "sites": [["Cu", "8c", 0, 0, 0], ["Cd", "4b", 0, 0.25, 0.625], ["O", "16f", 0.1424, 0.0284, 0.8252]], "relaxed_in": "r²SCAN", "starting_structure": "a calculated one from the Materials Project"}, "values": {"sites": {"Cu": {"Vzz_1e21_V_per_m2": -10.2, "asymmetry": 0.25, "Vzz_axis": "at 84° to its shortest bond (to O)", "isotope": "63Cu", "quadrupole_coupling_size_MHz": 54.1, "highest_NQR_line_MHz": 27.4}, "Cd": {"Vzz_1e21_V_per_m2": -0.157, "asymmetry": 0.0}, "O": {"Vzz_1e21_V_per_m2": -11.0, "asymmetry": 0.57, "isotope": "17O", "quadrupole_coupling_size_MHz": 6.81, "highest_NQR_line_MHz": 1.94}}}, "ground_state": {"method": "r²SCAN", "program": "dft", "energy_above_hull_meV_per_atom": 0, "magnetic_order": "none"}, "notes_on_the_results": {"notes": ["By Löwdin's projections, Cu's d orbitals hold 9.16 electrons, and dxy + dx²−y² − (dxz + dyz)/2 − dz² is −0.66, with z along the axis of Vzz. These counts move charge from anions to cations, so they compare only between sites with like neighbours, and to about 0.03 electron. A positive imbalance makes Vzz more positive, but uneven p orbitals, which aren't counted, often outweigh it."]}, "run_times": {"this_property": ["r²SCAN single point with electric field gradients (14 atoms, 245 k-points): 14 s on 4 vCPUs (Intel Xeon).", "r²SCAN single point (14 atoms, 245 k-points): 27 s on 4 vCPUs (Intel Xeon).", "Together these used 2.7 vCPU-minutes."]}}